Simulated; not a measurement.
{"formula": "ScPd6Ge", "space_group": "Amm2", "property": "plasma frequency and Fermi velocity", "method": {"name": "r²SCAN", "program": "The DFT code and BoltzTraP2 26.3.1", "known_error": "In our tests on 28 metals, its plasma frequencies missed the measured ones by 13% in the median and were mostly too high, most of all in the magnets Fe and FeSn, at 1.7 and 2.6 times the measured."}, "notes": ["BoltzTraP2 interpolated the bands from 723 irreducible k-points. The sums over the Fermi surface are at 300 K, without spin–orbit coupling. The plasma frequency is Drude's, unscreened. All electrons are taken to have one mean free path λ, which isn't calculated. Correlations that make electrons heavier are left out."], "structure": {"cell": {"a": 3.946, "b": 7.567, "c": 8.199}, "sites": [["Sc", "2a", 0, 0, 0], ["Pd", "2a", 0, 0, 0.4634], ["Pd", "2b", 0.5, 0, 0.2255], ["Pd", "4d", 0, 0.2228, 0.7286], ["Pd", "4e", 0.5, 0.2413, 0.9701], ["Ge", "2b", 0.5, 0, 0.6876]], "relaxed_in": "r²SCAN", "starting_structure": "a calculated one from the Alexandria database"}, "values": {"plasma_frequency_eV": 4.21, "rms_fermi_velocity_1e5_m_per_s": 5.17, "resistivity_times_mean_free_path_1e-16_ohm_m2": 14.9, "lowest_plasma_frequency_eV": 3.92, "highest_plasma_frequency_eV": 4.45, "resistivity_times_mean_free_path_along_best_axis_1e-16_ohm_m2": 13.0, "resistivity_times_mean_free_path_along_worst_axis_1e-16_ohm_m2": 17.5}, "ground_state": {"method": "r²SCAN", "program": "dft", "energy_above_hull_meV_per_atom": 86, "magnetic_order": "none"}, "notes_on_the_results": {"notes": ["The plasma frequency is 4.45 eV along a, 4.24 along b and 3.92 along c, with a root mean square of 4.21. On their own k-mesh, these sums have 0.39 states per eV and atom at the Fermi level.", "The resistivity times λ is 13.0 × 10⁻¹⁶ Ω m² along a, 14.8 along b and 17.5 along c, with a harmonic mean of 14.9."]}, "run_times": {"this_property": ["r²SCAN single point with band energies (8 atoms, 360 k-points, bands at 112 k-points): 29 s on 4 vCPUs (AMD EPYC).", "r²SCAN single point with band energies, 4 runs (8 atoms, 360 k-points): from 14 s (bands at 283 k-points) to 22 s (bands at 723 k-points) on 16 vCPUs (AMD EPYC), summing to 72 s.", "BoltzTraP2, band interpolation and Boltzmann transport, 3 runs (8 atoms, 4 bands): from 4 s (283 irreducible k-points) to 7 s (723 irreducible k-points) on 4 vCPUs (AMD EPYC), summing to 16 s.", "Together these used 22 vCPU-minutes."]}}